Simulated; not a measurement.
{"formula": "AsTeSe", "space_group": "C2/m", "property": "refractive index and optical absorption", "method": {"name": "r²SCAN+rVV10 by independent particles, moved to HSE06's gap, without excitons, local fields, phonons or spin–orbit coupling", "program": "dft", "known_error": "In our tests on 54 crystals with direct gaps over 1.2 eV, it missed the refractive index measured below the gap by 3% on average, while Abbe numbers were about a quarter too high, and absorption near the edge was often only half the measured."}, "notes": ["Local fields would lower the index and the absorption most for light polarised perpendicular to its layers. In our tests on four layered semiconductors, that index less the one within the layers was 0.2 to 0.6 too high, so a large birefringence may be half the real one, and a small one many times too small or of the wrong sign. If p, d or f levels of Te form a band edge, spin–orbit coupling mixes them, which can brighten a weak or forbidden transition, though not one that parity forbids, and can shrink the spread between polarisations.", "Coordinates of k are in the reciprocal axes of the conventional cell.", "The remaining notes are on the crystal's structure and ground state.", "The ground state's two gaps alone don't show whether spin–orbit coupling has inverted the bands.", "With spin–orbit coupling a gap in r²SCAN+rVV10 is usually too narrow, unless the bands are inverted, so it needn't be nearer the real one than the gap without."], "caution": "Some of these results are doubtful; see the notes after them.", "values": {"refractive_index_at_long_wavelengths": 4.46, "electronic_permittivity": 19.9, "refractive_index_at_589_nm": 4.78, "refractive_index_at_589_nm_by_polarisation": {"at 25° from a": 3.62, "along b": 5.17, "at 41° from c": 5.42}, "birefringence_at_long_wavelengths": 1.806, "birefringence_at_589_nm": 1.801, "abbe_number": null, "onset_of_direct_absorption_at_1_per_μm_eV": 0.79, "onset_above_band_gap_eV": 0.14, "onset_of_direct_absorption_at_10_per_μm_eV": 1.34, "direct_absorption_at_589_nm_per_μm": 46, "efficiency_of_an_ideal_solar_cell_0.5_μm_thick_by_direct_absorption_percent": 19.7}, "structure": {"cell": {"a": 11.079, "b": 3.993, "c": 7.981, "beta": 106.29}, "sites": [["As", "4i", 0.1272, 0, 0.3415], ["Te", "4i", 0.373, 0, 0.9166], ["Se", "4i", 0.3496, 0, 0.4028]], "relaxed_in": "r²SCAN+rVV10", "starting_structure": "a calculated one from the Alexandria database"}, "ground_state": {"method": "r²SCAN+rVV10", "program": "dft", "energy_above_hull_meV_per_atom": 38, "magnetic_order": "none"}, "notes_on_the_results": {"notes": ["Every transition is moved up by 0.33 eV, which makes the least direct gap 0.65 eV, as in HSE06. That is also its band gap.", "The transition across r²SCAN+rVV10's least direct gap, at the zone-boundary point k = (1, 0, −0.5), is weak: its Kane energy 2|p|²/m is 0.30 eV, as a mean over polarisations. The first transition at that point whose mean Kane energy is 1 eV or more lies 0.27 eV higher.", "Some polarisation reaches 1 per μm at 0.77 eV, and at 1.16 eV all of them do, a spread of 0.38 eV.", "Up to 8 eV, the mean ε₂, smoothed, has a peak of 23 at 2.7 eV.", "Light of 589 nm lies above the direct gap, so the index there is the real part of a complex one, which we haven't tested and which can change fast with the wavelength. The mean index doesn't rise from 656 nm to 486, where it is 5.10 and 4.37, so it has no Abbe number.", "Sunlight (AM1.5G) offers 61.1 mA/cm² above the band gap of 0.65 eV, of which a film 500 nm thick on a mirror, with no reflection at its front, absorbs 56.3. With only the radiative loss of a perfect absorber with that gap, a film's efficiency would be 19.7%.", "Spin–orbit coupling, which is left out, narrows the least direct gap by 0.23 eV, and may move the onsets by as much. A solar cell's efficiency could be far from this one.", "The onsets share the error of HSE06's gap. In our tests on 27 semiconductors to which it gave under 1 eV, HSE06 missed the measured gap by 0.2 eV on average.", "The remaining notes are on the crystal's structure and ground state.", "In r²SCAN+rVV10, a gap as narrow as this crystal's is often half the real one, or less."]}, "run_times": {"this_property": ["HSE06 single point with band energies, 2 runs (6 atoms, 108 k-points): 50 s (bands at 1 k-point) and 57 s (bands at 3 k-points) on 16 vCPUs (AMD EPYC).", "r²SCAN+rVV10 single point with independent-particle optics, 2 runs (6 atoms, 200 k-points): 22 s (1 k-point for the optics, 9 empty bands) and 7.9 min (31 empty bands) on 4 vCPUs (AMD EPYC).", "Together these used 62 vCPU-minutes."]}}